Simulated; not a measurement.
{"formula": "Na2Cr2USe6", "space_group": "C2/m", "property": "magnetic ground state among collinear orders", "method": {"name": "r²SCAN", "program": "dft", "known_error": "On compounds of Ce, Yb and the actinides in our tests, it told rightly whether a magnet has a net moment or is an antiferromagnet in 29 of 41, and gave moments to 30 of 43 that have no magnetic order. Its competing phases and elements may have used any of our builds. Put on one zero, their energies agreed within 0.13 meV per atom in nine of ten, but about one magnetic run in fifty ended in another state."}, "notes": ["The moments are spins alone, and a site's is that within a sphere whose radius is about 0.4 of its atom's shortest bond.", "A label such as Se1 counts that element's sites, in the structure's order.", "The values with spin–orbit coupling rest on a further run, with no atom moved and the spins started along c. All the others leave it out. A small change in an actinide's spin doesn't show that the coupling matters little.", "A partly filled 5f shell has several states in r²SCAN, and a calculation can end in one that is up to 0.1 eV per atom above the lowest, with another gap and another ranking of the magnetic orders.", "The moments on uranium are the spins alone, without the orbital moment, which opposes the spin and is usually as large or larger. The real moments on uranium, and their order, may be quite different, or they may vanish.", "r²SCAN puts the filled 5f levels of uranium too high and the empty ones too low, so the real gap may be much wider than r²SCAN's.", "The ground state's two gaps alone don't show whether spin–orbit coupling has inverted the bands."], "caution": "Some of these results are doubtful; see the notes after them.", "values": {"magnetic_order": "ferromagnetic", "kind_of_order_is_decided_in_this_method": false, "net_moment_μB_per_formula_unit": 8.0, "magnetisation_T": 0.35, "site_moments_μB": {"Cr": 2.99, "U": 2.0, "Se1": -0.11, "Se2": -0.1}, "with_spin_orbit": {"sizes_of_spin_moments_μB": {"Cr": 2.99, "U": 1.85}, "net_spin_moment_μB_per_formula_unit": 7.9}, "without_it_on_the_same_k_points": {"sizes_of_spin_moments_μB": {"Cr": 2.99, "U": 2.0}, "net_spin_moment_μB_per_formula_unit": 8.0}, "list_of_orders": [{"order": "parallel spins", "energy_meV_per_magnetic_atom": 0}, {"order": "spins opposed in none of the Cr–Cr pairs at 3.80 Å and half at 7.35 Å", "energy_meV_per_magnetic_atom": 0.2}, {"order": "spins opposed in none of the Cr–Cr pairs at 3.80 Å and all at 7.35 Å", "energy_meV_per_magnetic_atom": 0.4}, {"order": "spins opposed in all of the Cr–Cr pairs at 3.80 Å and all at 7.35 Å", "energy_meV_per_magnetic_atom": 22}, {"order": "Cr opposed to U", "energy_meV_per_magnetic_atom": 68}]}, "structure": {"cell": {"a": 6.533, "b": 11.612, "c": 7.347, "beta": 106.9}, "sites": [["Na", "4g", 0, 0.1605, 0], ["Cr", "4h", 0, 0.3332, 0.5], ["U", "2c", 0, 0, 0.5], ["Se", "4i", 0.293, 0, 0.2869], ["Se", "8j", 0.2456, 0.1816, 0.7105]], "relaxed_in": "r²SCAN", "starting_structure": "a calculated one from the Alexandria database"}, "ground_state": {"method": "r²SCAN", "program": "dft", "energy_above_hull_meV_per_atom": 8}, "notes_on_the_results": {"notes": ["By their coarse meshes of k-points, the list's energies can be several meV off.", "The magnetic order is undecided, since the lowest states are too close to rank with confidence. One of them has opposed spins and no net moment, and the values are for another.", "This is the lowest state found from 18 collinear starts. The list's distances and energies, per Cr or U atom, are from rougher runs with fewer k-points, on the structure relaxed from parallel spins. With the full k-points, and relaxed only where that promised a gain, the best other state of short period (spins opposed in none of the pairs at 3.80 Å and all at 7.35 Å) lies 0.4 meV per Cr or U atom higher. An order that turns over less often, as with two layers up and two down, or unevenly, as with one spin in four, lies closer to parallel spins, at +0.2 meV per Cr or U atom with the full k-points, but isn't counted as the best other state. In the rougher runs, an opposed order at +0.4 meV per Cr or U atom has a gap in r²SCAN that is 0.08 eV wider than parallel spins'. The list leaves out further states, from +22 up."]}}